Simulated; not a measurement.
{"formula": "Ba2PtZn6Al", "space_group": "R-3m", "property": "optical response and colour of a metal", "method": {"name": "r²SCAN", "program": "dft", "known_error": "In our tests on 21 metals, its reflectance near 633 nm missed the measured one by 4 percentage points in the median, but by 19 to 28 in copper, TiN and AuAl₂, and in an earlier test by 38 in VN."}, "notes": ["The spectrum is that of independent particles, without local fields or spin–orbit coupling. The free electrons' damping isn't calculated, but taken as 0.1 eV. The transitions between bands are smeared by 0.1 eV, and their lifetimes, which would smooth peaks and dips, are left out.", "A reflectance is a flat surface's at normal incidence, and the colour is that of its mirror reflection in daylight. They and ε are means over polarisations. The film is free-standing and has that mean ε, and the sunlight is AM1.5G. The sphere is far smaller than the wavelength, and a value for a range is a mean over photon energy.", "The lowest plasmon is taken as the first energy at which ε₁ rises through zero with an ε₂ under 2, or under 5 if that zero is sharp. The strongest peak of energy loss can lie far higher. Over 8 eV ε₁ often grazes zero, so the plasmon can be many eV wide, and another zero could have counted. Its energy hasn't been tested against measurement."], "values": {"unscreened_plasma_energy_of_free_electrons_eV": 2.91, "polarisation_of_plasmon_and_onset": "none, as they are those of the mean ε", "lowest_plasmon_eV": 10.61, "interband_onset_eV": null, "reflectance_percent": {"450 nm": 54, "550 nm": 60, "633 nm": 60, "650 nm": 60}, "permittivity_at_633_nm": {"ε1": -6.1, "ε2": 20}, "interband_ε2": {"0.5 eV": 86, "0.75 eV": 52, "1 eV": 29, "1.25 eV": 27, "1.5 eV": 29, "2 eV": 20, "3 eV": 9.5, "5 eV": 4.3}, "plasmonic_quality_−ε1/ε2_at_633_nm": 0.3, "colour_CIELAB": {"L*": 82, "a*": -1, "b*": 4, "C*": 5}, "sunlight_absorbed_by_an_opaque_piece_percent": 39, "daylight_through_a_10_nm_film_percent": 26, "width_of_hyperbolic_range_eV": 0.0, "absorption_of_a_small_sphere_in_water_um2_per_um3": {"400 to 700 nm": 20, "700 to 1350 nm": 5.0}, "mean_interband_ε2_from_800_to_2500_nm": 41}, "structure": {"cell": {"a": 6.629, "c": 17.758}, "sites": [["Ba", "6c", 0, 0, 0.206], ["Pt", "3a", 0, 0, 0], ["Zn", "18h", 0.1319, 0.8681, 0.619], ["Al", "3b", 0, 0, 0.5]], "relaxed_in": "r²SCAN", "starting_structure": "a calculated one from the Alexandria database"}, "ground_state": {"method": "r²SCAN", "program": "dft", "energy_above_hull_meV_per_atom": 89, "magnetic_order": "none"}, "notes_on_the_results": {"notes": ["The mean ε₁ first rises through zero at 1.30 eV, but with an ε₂ of 27 that is too damped to count as a plasmon. The lowest zero that is sharp, or has little loss, is the plasmon at 10.61 eV.", "The mean ε₂ of the transitions between bands is already over 1 at 0.3 eV, the lowest energy that is looked at, so no onset is given. A clear window, in which it stays under 1 just above the plasmon, is looked for only where the plasmon lies under 5 eV.", "At 633 nm, depending on the polarisation, it reflects 58% across c and 65% along c, a contrast of 7 points.", "The absorption of a small sphere of it in water has no strong, clear peak between 0.5 and 5 eV, but rises to 108 μm² per μm³ by 5 eV. The sphere's plasmon needs ε₁ near −3.5 and a small ε₂.", "From 1.11 eV to 1.59 eV, ε₁ is negative for one polarisation and positive for another, and that is the widest of several such stretches. But to count as hyperbolic it has to be larger in size than ε₂ in both, and no such range is 0.05 eV wide. Within that stretch it comes nearest at 1.44 eV, where ε is 4.0 + 27i across c and −6.5 + 32i along c.", "The remaining notes are on the crystal's structure and ground state.", "The crystal's relaxation began in space group C2/m with 10 atoms in the primitive cell, and ended within 0.03 Å of the higher symmetry of space group R-3m."]}, "run_times": {"this_property": ["r²SCAN single point with independent-particle optics (10 atoms, 288 k-points, 137 bands, k·p interpolation between the k-points): 44 s on 16 vCPUs (AMD EPYC)."]}}